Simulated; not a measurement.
{"formula": "BeO", "space_group": "P6_3mc", "property": "surface energy and band edges", "of": {"face": "(2 1 -3 0)", "termination": "BeO, with BeO at 0.29 Å beneath it as cut"}, "method": {"name": "r²SCAN on a slab, with HSE06 for the band edges that are marked so", "program": "dft", "known_error": "In our tests on ten faces, ionisation energies were on average 0.4 eV off in HSE06 and 0.8 in r²SCAN, and up to 1.1 and 1.7 too low (MgO), and seven faces' affinities 0.3 and 0.4 eV off on average, and up to 0.9 and 1.2; the surface energy is untested."}, "notes": ["The band edges are the crystal's own, and leave out the face's states in the gap.", "The cut breaks 19.3 Be–O (1.64 Å) bonds per nm², for the two new faces together.", "The slab is bare and stoichiometric. A learned potential (PET-OMat) chose its cut and starting positions, from which r²SCAN relaxed it, with its middle held. A reconstruction may have been missed.", "The remaining notes are on the crystal's structure and ground state.", "The gap in r²SCAN is typically 20 to 30% too narrow, by our tests."], "caution": "Some of these results are doubtful; see the notes after them.", "values": {"surface_energy_J_per_m2": 1.63, "ionisation_energy_eV": 7.64, "electron_affinity_eV": -0.91, "ionisation_energy_hse06_eV": 8.4, "electron_affinity_hse06_eV": -1.18, "gap_at_face_eV": 6.77, "empty_surface_states_below_conduction_bottom_eV": 1.78, "tensile_surface_stress_averaged_over_directions_N_per_m": -0.8, "outer_atoms_move_out_from_slab_middle_A": {"Be": -0.23, "O": -0.03}}, "measured": ["Measured on BeO (P63mc): electron affinity 1.5 eV."], "structure": {"cell": {"a": 2.69, "c": 4.37}, "sites": [["Be", "2b", "1/3", "2/3", 0], ["O", "2b", "1/3", "2/3", 0.3777]], "relaxed_in": "r²SCAN", "starting_structure": "a measured one from the Crystallography Open Database", "slab": {"atoms": 72, "thickness_A": 15.9, "surface_cell": {"a": 4.37, "b": 7.12, "gamma": 90.0}}}, "ground_state": {"method": "r²SCAN", "program": "dft", "energy_above_hull_meV_per_atom": 0, "magnetic_order": "none"}, "notes_on_the_results": {"notes": ["The gap is wider than any in our tests, so the band edges may be off by more than in those."]}, "run_times": {"this_property": ["The learned potential PET-OMat, screening and relaxations of candidate slabs, 3 runs (at most 128 atoms): from 30 s (1 face) to 2.9 min (12 faces) on 16 vCPUs (AMD EPYC), summing to 4.3 min.", "r²SCAN relaxation in a fixed cell, 6 runs (cell with vacuum): from 11 s (32 atoms, 16 k-points, 4 steps) to 62 s (48 atoms, 12 k-points, 4 steps) on 16 vCPUs (AMD EPYC), summing to 2.9 min.", "r²SCAN single point, 10 runs: from 1 s (4 atoms, 420 k-points) to 42 s (48 atoms, 25 k-points, cell with vacuum) on 4 vCPUs (AMD EPYC), summing to 2.3 min.", "r²SCAN single point, 2 runs (15 k-points, cell with vacuum): 19 s (48 atoms) and 34 s (72 atoms) on 16 vCPUs (AMD EPYC).", "r²SCAN single point with band energies, 3 runs (cell with vacuum): from 19 s (48 atoms, 25 k-points, bands at 33 k-points) to 52 s (40 atoms, 40 k-points, bands at 51 k-points) on 16 vCPUs (AMD EPYC), summing to 1.9 min.", "r²SCAN single point with band energies, 2 runs (4 atoms, bands at 1 k-point): 2 s (245 k-points) and 2 s (320 k-points) on 4 vCPUs (AMD EPYC).", "HSE06 single point, 4 runs: from 2 s (4 atoms, 245 k-points) to 2.3 min (48 atoms, 6 k-points, cell with vacuum) on 16 vCPUs, summing to 3.0 min.", "Together these used 3.6 vCPU-hours.", "These runs were for 3 cuts of its faces together."]}}